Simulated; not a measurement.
{"formula": "In2SbP", "space_group": "I-42d", "property": "surface energy and band edges", "of": {"face": "(1 1 0)", "termination": "In, with SbP at 0.15 Å beneath it as cut"}, "method": {"name": "r²SCAN+rVV10 on a slab, with HSE06 for the band edges that are marked so", "program": "dft", "known_error": "In our tests on ten faces, ionisation energies were on average 0.4 eV off in HSE06 and 0.8 in r²SCAN, and up to 1.1 and 1.7 too low (MgO), and seven faces' affinities 0.3 and 0.4 eV off on average, and up to 0.9 and 1.2; the surface energy is untested."}, "notes": ["The cut breaks 3.7 In–P (2.57 Å) and 3.7 In–Sb (2.81 Å) bonds per nm², for the two new faces together.", "The slab is bare and stoichiometric. A learned potential (PET-OMat) chose its cut and starting positions, from which r²SCAN+rVV10 relaxed it, with its middle held. A reconstruction may have been missed.", "The remaining notes are on the crystal's structure and ground state.", "With spin–orbit coupling a gap in r²SCAN+rVV10 is usually too narrow, so it needn't be nearer the real one than the gap without."], "caution": "The crystal's structure or ground state is in some doubt; see the notes after the results.", "values": {"surface_energy_J_per_m2": 0.67, "ionisation_energy_eV": 4.98, "electron_affinity_eV": 4.5, "ionisation_energy_hse06_eV": 5.11, "electron_affinity_hse06_eV": 4.34, "gap_at_face_eV": 0.48, "tensile_surface_stress_averaged_over_directions_N_per_m": 0.5, "outer_atoms_move_out_from_slab_middle_A": {"In": -0.56}}, "structure": {"cell": {"a": 6.208, "c": 12.323}, "sites": [["In", "8d", 0.2835, 0.25, 0.125], ["Sb", "4a", 0, 0, 0], ["P", "4b", 0, 0, 0.5]], "relaxed_in": "r²SCAN+rVV10", "starting_structure": "a calculated one from the Alexandria database", "slab": {"atoms": 40, "thickness_A": 21.9, "surface_cell": {"a": 7.57, "b": 7.57, "gamma": 109.1}}}, "ground_state": {"method": "r²SCAN+rVV10", "program": "dft", "energy_above_hull_meV_per_atom": 22, "magnetic_order": "none"}, "notes_on_the_results": {"notes": ["The values leave out spin–orbit coupling, which takes the crystal's gap from 0.48 to 0.38 eV, and can move both band edges.", "The remaining notes are on the crystal's structure and ground state.", "In r²SCAN+rVV10, a gap as narrow as this crystal's is often half the real one, or less."]}, "run_times": {"this_property": ["The learned potential PET-OMat, first guess at the structure, which DFT may not use (8 atoms): 9 s on 4 vCPUs (AMD EPYC).", "The learned potential PET-OMat, screening and relaxations of candidate slabs, 4 runs (at most 128 atoms): from 43 s (1 face) to 4.7 min (13 faces) on 16 vCPUs, summing to 7.3 min.", "r²SCAN+rVV10 relaxation in a fixed cell, 4 runs (cell with vacuum): from 19 s (24 atoms, 9 k-points, 4 steps) to 2.6 min (64 atoms, 8 k-points, 8 steps) on 16 vCPUs (AMD EPYC), summing to 5.4 min.", "r²SCAN+rVV10 relaxation in a fixed cell, 2 runs (cell with vacuum): 4 s (24 atoms, 16 k-points, 4 steps) and 5 s (40 atoms, 9 k-points, 6 steps) on one H100 GPU.", "r²SCAN+rVV10 single point, 11 runs: from 17 s (24 atoms, 16 k-points, cell with vacuum) to 4.7 min (64 atoms, 36 k-points, cell with vacuum) on 16 vCPUs, summing to 14 min.", "r²SCAN+rVV10 single point, 4 runs: from 8 s (8 atoms, 128 k-points) to 31 s (24 atoms, 9 k-points, cell with vacuum) on 4 vCPUs (AMD EPYC), summing to 80 s.", "r²SCAN+rVV10 single point with band energies, 3 runs (cell with vacuum): from 44 s (32 atoms, 25 k-points, bands at 16 k-points) to 3.0 min (64 atoms, 15 k-points, bands at 17 k-points) on 16 vCPUs (AMD EPYC), summing to 5.3 min.", "r²SCAN+rVV10 single point with band energies (8 atoms, 75 k-points, bands at 1 k-point): 9 s on 4 vCPUs (AMD EPYC).", "HSE06 single point with band energies (8 atoms, 75 k-points, bands at 1 k-point): 26 s on 16 vCPUs (AMD EPYC).", "HSE06 single point, 3 runs (cell with vacuum): from 7.0 min (24 atoms, 9 k-points) to 58 min (48 atoms, 6 k-points) on 16 vCPUs (AMD EPYC), summing to 74 min.", "Together these used 28 vCPU-hours and 9 s of an H100.", "These runs were for 3 cuts of its faces together."]}}